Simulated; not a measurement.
{"formula": "Na2Au", "space_group": "I4/mcm", "property": "optical response and colour of a metal", "method": {"name": "r²SCAN", "program": "dft", "known_error": "In our tests on 21 metals, its reflectance near 633 nm missed the measured one by 4 percentage points in the median, but by 19 to 28 in copper, TiN and AuAl₂, and in an earlier test by 38 in VN."}, "notes": ["The spectrum is that of independent particles, without local fields or spin–orbit coupling. The free electrons' damping isn't calculated, but taken as 0.1 eV. The transitions between bands are smeared by 0.1 eV, and their lifetimes, which would smooth peaks and dips, are left out.", "A reflectance is a flat surface's at normal incidence, and the colour is that of its mirror reflection in daylight. They and ε are means over polarisations. The film is free-standing and has that mean ε, and the sunlight is AM1.5G. The sphere is far smaller than the wavelength, and a value for a range is a mean over photon energy.", "r²SCAN puts the filled d bands of Au too high, so any transitions from them begin too low, in a true metal by some tenths of an eV.", "The lowest plasmon is taken as the first energy at which ε₁ rises through zero with an ε₂ under 2, or under 5 if that zero is sharp. The strongest peak of energy loss can lie far higher."], "values": {"unscreened_plasma_energy_of_free_electrons_eV": 5.92, "least_unscreened_plasma_energy_over_polarisations_eV": 4.35, "polarisation_of_plasmon_and_onset": "along c", "lowest_plasmon_eV": 7.38, "interband_onset_eV": null, "reflectance_percent": {"450 nm": 64, "550 nm": 77, "633 nm": 82, "650 nm": 82}, "permittivity_at_633_nm": {"ε1": -11, "ε2": 3.2}, "interband_ε2": {"0.5 eV": 4.1, "0.75 eV": 11, "1 eV": 23, "1.25 eV": 13, "1.5 eV": 8.0, "2 eV": 2.6, "3 eV": 1.6, "5 eV": 2.0}, "plasmonic_quality_−ε1/ε2_at_633_nm": 3.3, "colour_CIELAB": {"L*": 90, "a*": 0, "b*": 10, "C*": 10}, "sunlight_absorbed_by_an_opaque_piece_percent": 24, "daylight_through_a_10_nm_film_percent": 65, "width_of_hyperbolic_range_eV": 0.0, "absorption_of_a_small_sphere_in_water_um2_per_um3": {"400 to 700 nm": 57, "700 to 1350 nm": 4.1}, "mean_interband_ε2_from_800_to_2500_nm": 13}, "structure": {"cell": {"a": 7.291, "c": 5.619}, "sites": [["Na", "8h", 0.1742, 0.6742, 0], ["Au", "4a", 0, 0, 0.25]], "relaxed_in": "r²SCAN", "starting_structure": "a calculated one from the Materials Project"}, "ground_state": {"method": "r²SCAN", "program": "dft", "energy_above_hull_meV_per_atom": 0, "magnetic_order": "none"}, "notes_on_the_results": {"notes": ["The free electrons' plasma energy is 5.92 eV (4.4 across c and 8.2 along c). The plasmon is given for light polarised along c, where the crystal conducts best. With the transitions between bands, the lowest plasmon lies at 7.38 eV, where that polarisation's ε₁ rises through zero and ε₂, with the free electrons' part, is 0.47. By axis, the lowest plasmons are: 3.59 eV (a zero at 0.80 eV is too damped) across c and 7.38 eV along c.", "Up to 8 eV, the mean ε₂ of the transitions between bands has local peaks of 24 at 1.0 eV and 2.2 at 4.5 eV. For light polarised along c, the ε₂ of the transitions between bands is already over 1 at 0.3 eV, the lowest energy that is looked at, so no onset is given. But it falls under 1 higher up. Counting only energies below 5 eV, it stays there longest from 1.66 eV, and that stretch ends at 3.20 eV. A clear window, in which it stays under 1 just above the plasmon, is looked for only where the plasmon lies under 5 eV.", "At 633 nm, by axis, ε is −7.9 + 4.0i across c and −16 + 1.6i along c. Depending on the polarisation, it reflects 75% across c and 95% along c, a contrast of 20 points.", "Between 0.5 and 5 eV, a small sphere of it in water absorbs with its most prominent peak at 3.16 eV, where its cross-section for each volume is 138 μm² per μm³ and ε is −3.9 + 1.1i for the polarisation that absorbs most. The sphere's plasmon needs ε₁ near −3.5 and a small ε₂.", "From 3.60 eV to 7.37 eV, ε₁ is negative for one polarisation and positive for another, and that is the widest of several such stretches. But to count as hyperbolic it has to be larger in size than ε₂ in both, and no such range is 0.05 eV wide. Within that stretch it comes nearest at 4.18 eV, where ε is 0.86 + 2.1i across c and −2.3 + 2.0i along c."]}, "run_times": {"this_property": ["r²SCAN single point with independent-particle optics (6 atoms, 8×8×8 k-mesh, 42 empty bands): 4.0 min on 4 vCPUs (AMD EPYC)."]}}